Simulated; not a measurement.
{"formula": "AuGaS2", "space_group": "R-3m", "property": "relaxed structure and formation energy", "method": {"name": "r²SCAN", "program": "dft", "known_error": "On compounds other than oxides and halides in our tests, it missed measured formation enthalpies by 0.06 eV per atom and volumes by 1.6% on average. Its competing phases and elements may have used any of our builds. Put on one zero, their energies agreed within 0.13 meV per atom in nine of ten, but about one magnetic run in fifty ended in another state."}, "notes": ["A learned potential took the relaxation's first steps, and DFT finished it. No distortion of lower symmetry was looked for, except any that an order of spins or orbitals brings, so the crystal may be unstable against one.", "The values with spin–orbit coupling rest on a further run, with no atom moved. All the others leave it out.", "The hull is built from a list of measured and predicted phases of these elements, in the same method. Most of those were relaxed by a learned potential and then loosely by DFT, which in a few left the potential's cell as it was.", "In our tests the cohesive energies of 22 transition metals missed by 0.4 eV per atom on average, and a compound carries its elements' errors in proportion.", "The formation energy is relative to fcc Au, α-Ga and orthorhombic S₈."], "values": {"formation_energy_eV_per_atom": -0.495, "energy_above_hull_meV_per_atom": 55, "cohesive_energy_eV_per_atom": 3.54, "band_gap_eV": 0.98, "gap_is_direct": false, "least_direct_gap_eV": 1.79, "density_g_per_cm3": 6.81, "volume_Å3_per_atom": 20.16, "magnetic_order": "none", "formation_energy_with_spin_orbit_eV_per_atom": -0.485, "band_gap_with_spin_orbit_eV": 0.94, "least_direct_gap_with_spin_orbit_eV": 1.62, "dimensions_of_bonding": 3, "is_polar": false, "nearest_neighbours_Å": {"Au–S": 2.29, "Ga–S": 2.45}, "neighbours": {"Au": "2 S at 2.29 Å (180° apart)", "Ga": "6 S at 2.45 Å [GaS₆ octahedron, angles 85 to 95°]", "S": "1 Au at 2.29 Å and 3 Ga at 2.45 Å"}, "shortest_distances_of_other_pairs_Å": {"Au–Au": 3.6, "Ga–Ga": 3.6}, "lowest_mixture_of_other_formulas": [{"formula": "Ga2S3", "space_group": "Cc", "share_of_atoms": 0.625, "formation_energy_eV_per_atom": -0.813, "structure_is_from": "the Materials Project"}, {"formula": "Au2S", "space_group": "Pn-3m", "share_of_atoms": 0.375, "formation_energy_eV_per_atom": -0.112, "structure_is_from": "the Materials Project"}], "energy_above_that_mixture_meV_per_atom": 55}, "structure": {"cell": {"a": 3.605, "c": 21.499}, "sites": [["Au", "3a", 0, 0, 0], ["Ga", "3b", 0, 0, 0.5], ["S", "6c", 0, 0, 0.1065]], "relaxed_in": "r²SCAN", "before_relaxation": {"source": "a calculated one from the Alexandria database", "space_group": "R-3m", "cell": {"a": 3.656, "c": 21.636}, "sites": [["Au", "3a", 0, 0, 0], ["Ga", "3b", 0, 0, 0.5], ["S", "6c", 0, 0, 0.1069]]}}, "notes_on_the_results": {"notes": ["Through its 6 S, Ga shares edges with 6 Ga. That count leaves out Au.", "Another structure of this formula, one built by analogy with a form of AgGaS₂, in space group Cc, lies 21 meV per atom below the crystal. That structure has a formation energy of −0.516 eV per atom and 22.0 Å³ per atom, and is listed with 8 atoms in its primitive cell. On its own mesh of k-points, that structure's gap is 1.8 eV in r²SCAN.", "No moments survive from a start with parallel spins.", "The band gap is indirect, from a point near k = (0, 0.21, 0.9) to the zone-boundary point k = (0.5, 0, 0.5). The least direct gap lies at Γ. Here k is in the reciprocal axes of the conventional cell.", "At its size, the gap in r²SCAN is typically 20 to 40% too narrow, by our tests, and can be under half the real one."]}, "run_times": {"relaxation_and_ground_state": ["The learned potential PET-MAD, first guess at the structure, which DFT may not use (4 atoms): 15 s on 4 vCPUs (AMD EPYC).", "r²SCAN single point, 3 runs (4 atoms): from 5 s (100 k-points) to 7 s (196 k-points, spin-polarised) on 4 vCPUs (Intel Xeon), summing to 18 s.", "r²SCAN relaxation (4 atoms, 196 k-points, 4 steps): 6 s on 4 vCPUs (Intel Xeon).", "r²SCAN single point with band energies, 3 runs (4 atoms, 196 k-points): from 5 s (bands at 52 k-points) to 10 s (bands at 96 k-points) on 4 vCPUs (Intel Xeon), summing to 20 s.", "r²SCAN+SOC single point with band energies (4 atoms, 100 k-points, bands at 9 k-points): 5 s on 4 vCPUs (Intel Xeon).", "Together these used 4.3 vCPU-minutes."]}}